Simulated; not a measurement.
{"formula": "K2ReCl4F2", "space_group": "I4/mmm", "property": "relaxed structure and formation energy", "method": {"name": "r²SCAN+rVV10", "program": "dft"}, "notes": ["A learned potential took the relaxation's first steps, and DFT finished it. No distortion of lower symmetry was looked for, except any that an order of spins or orbitals brings, so the crystal may be unstable against one.", "The values with spin–orbit coupling rest on a further run, with no atom moved and the spins started along c. All the others leave it out.", "The hull is built from a list of measured and predicted phases of these elements, in the same method. Most of those were relaxed by a learned potential and then loosely by DFT, which in a few left the potential's cell as it was.", "In our tests the cohesive energies of 22 transition metals missed by 0.4 eV per atom on average, and a compound carries its elements' errors in proportion.", "The formation energy is relative to bcc K, hcp Re, Cl₂ molecules and F₂ molecules.", "Our list of phases has no other structure of this formula, so none was compared.", "Its gap is called direct or indirect in the zone of the magnetic cell, which is twice as large as the crystal's primitive cell and folds its bands.", "Without a U, the gap in r²SCAN+rVV10 of a compound with moments on an open d shell can be several times too narrow.", "The magnetic orders were compared without spin–orbit coupling, which is strong on Re, and can change which is lowest.", "r²SCAN+rVV10 can choose the wrong magnetic order, or give one to a crystal that really has none."], "structure": {"cell": {"a": 6.816, "c": 8.786}, "sites": [["K", "4d", 0, 0.5, 0.25], ["Re", "2a", 0, 0, 0], ["Cl", "8h", 0.2452, 0.2452, 0], ["F", "4e", 0, 0, 0.2217]], "relaxed_in": "r²SCAN+rVV10", "before_relaxation": {"source": "a calculated one, made by putting other elements into a structure from the Materials Project or the Crystallography Open Database and relaxing it with the learned potential PET-OMat", "space_group": "I4/mmm", "cell": {"a": 7.141, "c": 8.893}, "sites": [["K", "4d", 0, 0.5, 0.25], ["Re", "2a", 0, 0, 0], ["Cl", "8h", 0.236, 0.236, 0], ["F", "4e", 0, 0, 0.2216]]}}, "values": {"formation_energy_eV_per_atom": -1.987, "energy_above_hull_meV_per_atom": 36, "cohesive_energy_eV_per_atom": 3.86, "band_gap_eV": 1.58, "gap_is_direct": false, "least_direct_gap_eV": 1.62, "density_g_per_cm3": 3.61, "volume_Å3_per_atom": 22.68, "magnetic_order": "antiferromagnetic", "kind_of_order_is_decided_in_this_method": true, "net_moment_μB_per_formula_unit": 0.0, "formation_energy_with_spin_orbit_eV_per_atom": -1.98, "band_gap_with_spin_orbit_eV": 1.48, "dimensions_of_bonding": 3, "is_polar": false, "nearest_neighbours_Å": {"Re–F": 1.95, "Re–Cl": 2.36, "K–Cl": 3.26}, "neighbours": {"K": "8 Cl at 3.26 Å and 4 F at 3.42 Å [KCl₈F₄ cuboctahedron]", "Re": "2 F at 1.95 Å (180° apart) and 4 Cl at 2.36 Å [ReF₂Cl₄ octahedron]", "Cl": "1 Re at 2.36 Å and 4 K at 3.26 Å", "F": "1 Re at 1.95 Å and 4 K at 3.42 Å"}, "lowest_mixture_of_other_formulas": [{"formula": "K2ReCl6", "space_group": "Fm-3m", "share_of_atoms": 0.667, "formation_energy_eV_per_atom": -1.634, "structure_is_from": "the Materials Project"}, {"formula": "K2ReF6", "space_group": "P-3m1", "share_of_atoms": 0.333, "formation_energy_eV_per_atom": -2.801, "structure_is_from": "the Materials Project"}], "energy_above_that_mixture_meV_per_atom": 36}, "notes_on_the_results": {"on_the_method": {"known_error": "On compounds with a large volume per atom in our tests, it missed measured formation enthalpies by 0.06 eV per atom and volumes by 1.7% on average. Its competing phases and elements may have used any of our builds. Put on one zero, their energies agreed within 0.13 meV per atom in nine of ten, but about one magnetic run in fifty ended in another state."}}, "run_times": {"relaxation_and_ground_state": ["r²SCAN+rVV10 single point, 7 runs: from 4 s (9 atoms, 75 k-points, spin-polarised, light settings) to 19 s (18 atoms, 32 k-points, spin-polarised, light settings) on 4 vCPUs, summing to 54 s.", "r²SCAN+rVV10 single point, 2 runs (18 atoms, spin-polarised): 8 s (32 k-points, light settings) and 13 s (96 k-points) on 16 vCPUs (Intel Xeon).", "r²SCAN+rVV10 relaxation (9 atoms, 75 k-points, spin-polarised, 7 steps): 11 s on 16 vCPUs (Intel Xeon).", "r²SCAN+rVV10 single point with band energies, 3 runs (18 atoms, spin-polarised): from 9 s (16 k-points, bands at 12 k-points) to 26 s (96 k-points, bands at 55 k-points) on 16 vCPUs (Intel Xeon), summing to 51 s.", "r²SCAN+rVV10+SOC single point with band energies (18 atoms, 16 k-points, bands at 12 k-points): 14 s on 16 vCPUs (AMD EPYC).", "Together these used 29 vCPU-minutes."]}}